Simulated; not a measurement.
{"formula": "RbTl2VCl5", "space_group": "Immm", "property": "magnetocrystalline anisotropy and orbital moments", "method": {"name": "r²SCAN with spin–orbit coupling, in the projected form, by second variation", "program": "dft", "known_error": "On insulators with first-row d³ or high-spin d⁵ ions in our tests, it missed the measured anisotropy by up to 0.35 meV per magnetic atom. On eight of those in the DFT code, second variation missed by up to 0.13 meV, which was half of that crystal's measured value, and gave the wrong sign for one with a tiny anisotropy. r²SCAN has no unique form for spins that can tilt. On 60 random magnets with small cells, in the DFT code but with older PAW data and coarser k-meshes, the spin–orbit part in its multicollinear form, which we trust less, differed from the projected form's by a median of 21%, and had the other sign for 6. In the projected form, second variation came within 10% of self-consistent runs for 56 of the 58 of those that had both."}, "notes": ["Spin–orbit coupling is added to the collinear state by second variation. In r²SCAN the spin moments within atomic spheres are V ±2.41 μB. This calculation leaves out the U, so its moments and gap differ from the ground state's. Without spin–orbit coupling, and on a rough k-mesh, the gap is about 2.2 eV.", "With so heavy an element, second variation can be a third off a self-consistent result.", "The anisotropy is for 0 K, and includes the dipolar energy. We haven't tested the orbital moments against measurements.", "The remaining notes are on the crystal's structure and ground state.", "In our tests on five chlorides and bromides, the gap in r²SCAN with a U was up to 1.5 eV too narrow.", "With spin–orbit coupling a gap in r²SCAN+U+rVV10 is usually too narrow, so it needn't be nearer the real one than the gap without.", "r²SCAN+U+rVV10 can choose the wrong magnetic order, or give one to a crystal that really has none."], "values": {"anisotropy_constant_MJ_per_m3": 0.0046, "anisotropy_energy_meV_per_magnetic_atom": 0.0075, "easy_axis": "[104]", "hard_axis": "b", "direction_is_clear_of_the_known_error": false, "orbital_moments_μB": {"spins along [104]": {"V": -0.026}, "spins along [1 0 −0.03]": {"V": -0.028}}}, "structure": {"cell": {"a": 4.845, "b": 7.178, "c": 15.029}, "sites": [["Rb", "2a", 0, 0, 0], ["Tl", "4j", 0.5, 0, 0.2936], ["V", "2c", 0.5, 0.5, 0], ["Cl", "2d", 0.5, 0, 0.5], ["Cl", "8l", 0, 0.2446, 0.3811]], "relaxed_in": "r²SCAN+U+rVV10 (U = 1 eV on V)", "starting_structure": "a calculated one from the Alexandria database"}, "ground_state": {"method": "r²SCAN+U+rVV10", "program": "dft", "energy_above_hull_meV_per_atom": 41, "magnetic_order": "antiferromagnetic"}, "notes_on_the_results": {"notes": ["In the calculated order, spins are opposed in all of the V–V pairs at 4.84 Å. The real crystal's pattern can be another.", "The easiest direction comes out as [104]. Spins along [1 0 −0.03] cost 0.0075 meV per magnetic atom more, and along b, the hardest, 0.0102. The barrier between the first two is K = 0.0046 MJ/m³. K is less than semilocal functionals usually miss by in an insulator, so which direction is easier isn't settled. The order has less symmetry than the crystal, and this is for the domain whose spins are reversed by the shortest step along [1 1 −1] and kept by that along [111].", "In meV per magnetic atom, the energy along [1 0 −0.03] less that along [104] is made of −0.0038 from spin–orbit coupling in second variation and +0.0113 from the dipolar fields between the atoms (without a sample's shape). Half the change in each element's spin–orbit energy is Rb −0.0002, Tl −0.0001, V −0.0088, Cl +0.0040. That splits what two elements cause together equally between them, and would add up to the first part if second order were exact. Here the shares add up to −0.0051, which is far from it, so they are at best a rough guide to which element causes the anisotropy.", "Orbital moments are means over a site's atoms, projected on orthogonalised (Löwdin) atomic orbitals, in second variation, and positive where parallel to the atom's spin.", "The dipolar part is summed over the spin density of the run without spin–orbit coupling. It leaves out each atom's field on itself, taking an atom to be all the points that lie nearest to it. With touching spheres as the atoms, it would be +0.0119 meV per magnetic atom, in place of +0.0113.", "In its projected form, r²SCAN sees the spin density only along the direction that is being tested, so a tilt of the spins away from that direction has no exchange field.", "The finest k-mesh has 240 points, with a smearing of 0.05 eV. The directions are compared by their free energies at that smearing. The PAW data and the cutoff, of 429 eV, are the defaults of the DFT code."]}, "run_times": {"this_property": ["r²SCAN single point (18 atoms, 30 k-points, spin-polarised): 40 s on 4 vCPUs (Intel Xeon).", "NumPy and SciPy, dipolar sum over the spin density: 20 s on 4 vCPUs (Intel Xeon).", "r²SCAN single point with force-theorem magnetic anisotropy, continued from the converged state, 2 runs (18 atoms, 30 k-points, spin-polarised): 2.9 min and 4.9 min (240-point k-mesh for the non-self-consistent bands) on 4 vCPUs (Intel Xeon).", "Together these used 35 vCPU-minutes."]}}